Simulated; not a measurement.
{"title": "an adsorbed AlBr taking Br from the terrace, and leaving as AlBr₂, on Al(111) with 1 Br on the cell's terrace", "sort": "a metal adatom's uptake of a ligand, and its desorption", "process": "chemical etching, by neutral molecules or atoms in a vacuum, with no ions, light or solvent", "equation": "*AlBr + *Br → AlBr₂(g)", "notation": "A star marks an atom or group that is bound to the metal, and (g) one molecule in the gas. The adatom is written with every ligand that touches it, whether or not that also touches the terrace.", "surface": "Al(111), with one Al adatom as *AlBr, and 1 further Br on the terrace in each cell (0.9 per nm²). A learned potential relaxed 240 arrangements, and DFT 3 of the lowest that have just those ligands on the adatom, a further Br near it and a whole terrace. The lowest that kept those ligands and the terrace in DFT is used, and another form may be lower.", "series": [{"series": "A metal's adatom takes a ligand from the terrace and desorbs (the element that it takes: Br; the atoms of that element that it already has: 1; its other ligands, which are O atoms: 0; the atoms of that element on the cell's terrace: 1)", "what_changes": "the metal and its face", "here": "Al on Al(111)"}, {"series": "A metal's adatom takes a ligand from the terrace and desorbs (the metal and its face: Al on Al(111); the atoms of that element that it already has: 1; its other ligands, which are O atoms: 0; the atoms of that element on the cell's terrace: 1)", "what_changes": "the element that it takes", "here": "Br"}, {"series": "A metal's adatom takes a ligand from the terrace and desorbs (the metal and its face: Al on Al(111); the element that it takes: Br; its other ligands, which are O atoms: 0; the atoms of that element on the cell's terrace: 1)", "what_changes": "the atoms of that element that it already has", "here": 1}, {"series": "A metal's adatom takes a ligand from the terrace and desorbs (the metal and its face: Al on Al(111); the element that it takes: Br; the atoms of that element that it already has: 1; its other ligands, which are O atoms: 0)", "what_changes": "the atoms of that element on the cell's terrace", "here": 1}], "method": {"slab": "The slab was cut from the bulk crystal, with 4 atomic layers. The lowest 2 are held at the bulk's places. For this record DFT relaxed all but the 32 held atoms of the slab's 67 (Al₆₅Br₂), in a periodic cell of 11.28 by 11.28 Å at 120° (1.10 nm²) that is 25 Å high.", "dft": "Plane-wave PAW DFT, with a cutoff of 510 eV (around which the plane waves fade out), a 3×3 mesh of k-points centred on Γ, Gaussian smearing of 0.2 eV and a dipole correction. Each gas is one molecule in a box, at the same cutoff. Structures were converged on r²SCAN+rVV10's own forces, to 0.03 eV/Å unless a doubt says otherwise, by our optimiser, in which a learned potential only chooses the next point. Each energy is then a single point with a search for lower electronic states, magnetic ones included. The values in rev-vdW-DF2 and RPBE are such single points on r²SCAN+rVV10's structures, and not those methods' own minima or saddles. RPBE has no dispersion term, so can put a state that dispersion binds, as it does a large adsorbed molecule, far too high.", "search": "Paths were searched with the potential PET-MAD (PET-MAD-S 1.6, learned from r²SCAN without spin), with D3(BJ) added. From 2 choices of reacting atoms it relaxed 98 poses with the bonds half made, tried to climb from 9 of them to saddles, and drove the bonds from 10 other starts, and found 10 paths, repeats included. The choices were of these sorts: with Br pulled along the terrace; with Br pulled off the terrace. 3 of the lowest paths were then tried in DFT. The record gives the lowest, preferring those without side reactions. Each saddle has a negative curvature in DFT, and was followed down on both sides. A lower path, or another reaction altogether, may exist. Beside those counts, a second search from 26 new starts, with another learned potential, offered DFT one further path.", "zero_point_terms": "They are harmonic, from the vibrations of 7 atoms at and around the reacting bonds, with all the others held.", "warnings": "The optimiser's points go through the program's interface for dynamics, which can warn of a trajectory's energy whenever the search jumps to an unrelated structure. A real change of electronic state at a given structure shows against its single point, and is then listed as a doubt."}, "known_errors": ["This sort of step hasn't been checked against measurements. In a related check of 14 measured bonds of H, O, Cl and I atoms to metals, r²SCAN+rVV10 overbound by a mean 12% (28% in the four with a halogen), where RPBE erred by 5%.", "In 25 such steps whose site and path were searched again, from other seeds and harder, the barrier moved by a mean 0.09 eV (16%). It fell by 0.1 to 0.2 eV in four, and rose by 0.1 to 0.5 eV in six. ", "Energies are electronic ones, extrapolated to no smearing, with no zero-point, thermal or entropy terms and no spin–orbit coupling. They hold for this slab and coverage, and the slab's size wasn't varied for this case.", "The adatom stands for one that a step edge, an ion or earlier etching has supplied, and the cost of making it isn't included. Real metals often etch through a thicker reacted layer, or as dimers and trimers, which weren't calculated."], "doubts": ["The leaving molecule has an open shell, for which semilocal DFT without spin–orbit coupling is less sure. That bears only on the energies to the gas.", "Some of these results are doubtful; see the notes after them."], "reacting_bonds": {"mechanism_searched": "The adatom binds one more Br, which may also stay bound to the terrace. The path ends at the adsorbed AlBr₂, if that has a minimum, and the desorption is then given only as an energy.", "bonds_to_form": ["Al65–Br67"]}, "outcome": "One saddle was found on the path. The step's largest rise is from the path's end to the products apart. The barrier's saddle is that of the approach across the terrace, with the new bond's atoms still 3.8 Å apart. At the path's end the new ligand is on 1 terrace atom.", "values": [{"quantity": "barrier", "definition": "The energy of the saddle less that of the surface before the step.", "eV": {"r²SCAN+rVV10": 0.05, "rev-vdW-DF2": 0.04, "RPBE": 0.06}, "agreement": "The slab's 2 methods with dispersion span 0.01 eV.", "zero_point_term_to_add_eV": {"r²SCAN+rVV10": 0.0}}, {"quantity": "reverse barrier", "definition": "The energy of the saddle less that of the path's end.", "eV": {"r²SCAN+rVV10": 0.36, "rev-vdW-DF2": 0.31, "RPBE": 0.3}, "agreement": "The slab's 2 methods with dispersion span 0.05 eV, or 14% of r²SCAN+rVV10's value.", "zero_point_term_to_add_eV": {"r²SCAN+rVV10": 0.0}}, {"quantity": "largest rise", "definition": "Each method's own largest rise from one state to a later one, between the reactants and the products, among the states that it calculated. In r²SCAN+rVV10 it's from the path's end to the products apart.", "eV": {"r²SCAN+rVV10": 2.29, "rev-vdW-DF2": 2.24, "RPBE": 1.6}, "agreement": "The slab's 2 methods with dispersion span 0.05 eV, or 2% of r²SCAN+rVV10's value.", "zero_point_term_to_add_eV": {"r²SCAN+rVV10": -0.02}}, {"quantity": "reaction energy", "definition": "The energy of the products apart less that of the surface before the step. It's negative where the step releases energy. The surface after was relaxed from this path's end, and may not be in its lowest form.", "eV": {"r²SCAN+rVV10": 1.98, "rev-vdW-DF2": 1.97, "RPBE": 1.36}, "agreement": "The slab's 2 methods with dispersion agree on the sign, and span 0.01 eV, or 1% of r²SCAN+rVV10's value. RPBE, without dispersion, has the same sign as r²SCAN+rVV10.", "zero_point_term_to_add_eV": {"r²SCAN+rVV10": -0.02}}, {"quantity": "reaction energy before anything leaves", "definition": "The energy of the path's end less that of the surface before the step. The path's end may not be the adsorbed product's lowest form.", "eV": {"r²SCAN+rVV10": -0.31, "rev-vdW-DF2": -0.27, "RPBE": -0.24}, "agreement": "The slab's 2 methods with dispersion agree on the sign, and span 0.04 eV, or 13% of r²SCAN+rVV10's value. RPBE, without dispersion, has the same sign as r²SCAN+rVV10.", "zero_point_term_to_add_eV": {"r²SCAN+rVV10": 0.0}}, {"quantity": "desorption energy of what leaves", "definition": "The energy of the products apart less that of the path's end. It includes the surface's relaxation afterwards, and no barrier to it was searched for. The path's end may not be the adsorbed product's lowest form.", "eV": {"r²SCAN+rVV10": 2.29, "rev-vdW-DF2": 2.24, "RPBE": 1.6}, "agreement": "The slab's 2 methods with dispersion agree on the sign, and span 0.05 eV, or 2% of r²SCAN+rVV10's value. RPBE, without dispersion, has the same sign as r²SCAN+rVV10.", "zero_point_term_to_add_eV": {"r²SCAN+rVV10": -0.02}}], "rate_constants": {"about": "log₁₀ of rates in s⁻¹ over one saddle at one site, by harmonic transition-state theory. Each takes its method's energies, and r²SCAN+rVV10's quantum vibrations of the atoms that the zero-point terms cover, with those under 50 cm⁻¹ raised to that. The spread is that of the methods with dispersion. It isn't the whole error, since tunnelling, other paths, anharmonic motion and the other atoms' entropy are left out. None is given where a barrier is too low for the theory, or from a molecule that the method binds by under 3kT. They haven't been checked against measurements, and aren't rates of growth or etching.", "tables": [{"of": "From the surface before the step over the saddle. The products lie above this saddle, so the whole step can be far slower.", "rates": [{"celsius": 25, "log10_per_second": {"r²SCAN+rVV10": 11.7, "rev-vdW-DF2": 11.8, "RPBE": 11.4}, "spread_in_decades": 0.1}, {"celsius": 250, "log10_per_second": {"r²SCAN+rVV10": 12.0, "rev-vdW-DF2": 12.1, "RPBE": 11.8}, "spread_in_decades": 0.1}, {"celsius": 600, "log10_per_second": {"r²SCAN+rVV10": 12.2, "rev-vdW-DF2": 12.2, "RPBE": 12.1}, "spread_in_decades": 0.0}]}, {"of": "Backwards from the path's end over the saddle.", "rates": [{"celsius": 25, "log10_per_second": {"r²SCAN+rVV10": 6.6, "rev-vdW-DF2": 7.4, "RPBE": 7.5}, "spread_in_decades": 0.8}, {"celsius": 250, "log10_per_second": {"r²SCAN+rVV10": 9.2, "rev-vdW-DF2": 9.7, "RPBE": 9.7}, "spread_in_decades": 0.5}, {"celsius": 600, "log10_per_second": {"r²SCAN+rVV10": 10.6, "rev-vdW-DF2": 10.9, "RPBE": 10.9}, "spread_in_decades": 0.3}]}]}, "notes": ["A separate search found no form of the adsorbed product that lies more than 0.05 eV below the path's end in r²SCAN+rVV10."], "states": {"about": "All of these are r²SCAN+rVV10's, unless a key names another method. An atom's number is its place in the cell, and a bonded neighbour is any atom within about 1.3 times the sum of the covalent radii, which at a saddle can be a mere contact. Energies count from the surface before the step, with any arriving gas far away. An imaginary wavenumber is from DFT's curvature along a direction that the optimiser's model gave, so its size is a lower limit. Bader's charges are left out where their basins were doubtful, and on a slab with covalent bonds between like atoms, where their signs can mislead. Löwdin's are on another scale, and are too positive by the electrons that their orbitals miss, as their mean shows. Atoms' moments are Hirshfeld's. Where a molecule has no bound empty level, its LUMO is a state of its box. The dipole is the whole cell's, and is positive where its positive end is on top.", "in_order": [{"state": "the surface before the step", "is": "a minimum", "energy_eV": 0.0, "lengths_Å": {"Al65–Br67": 4.37}, "bonded_neighbours_Å": {"Al65": "Br66 2.25, Al56 2.62, Al52 2.63, Al53 2.63", "Br67": "Al58 2.37"}, "loewdin_charges_e": {"Al65": 0.37, "Br67": -0.26, "mean of all atoms": 0.05}, "work_function_eV": 4.94, "dipole_e_Å": -0.51}, {"state": "the path's start", "is": "a minimum", "energy_eV": 0.0, "lengths_Å": {"Al65–Br67": 4.35}}, {"state": "the saddle", "is": "a saddle", "energy_eV": 0.05, "lengths_Å": {"Al65–Br67": 3.78}, "imaginary_wavenumber_per_cm": 38, "bonded_neighbours_Å": {"Al65": "Br66 2.25, Al53 2.56, Al56 2.58, Al57 2.87, Al52 3.16", "Br67": "Al58 2.38"}, "loewdin_charges_e": {"Al65": 0.37, "Br67": -0.25, "mean of all atoms": 0.05}, "work_function_eV": 4.93, "dipole_e_Å": -0.49, "other_bonds_since_the_reactants": "Al57–Al65 formed, and Al52–Al65 parted"}, {"state": "the path's end", "is": "a minimum", "energy_eV": -0.31, "lengths_Å": {"Al65–Br67": 2.4}, "bonded_neighbours_Å": {"Al65": "Br66 2.27, Br67 2.40, Al53 2.62, Al57 2.62, Al58 3.12", "Br67": "Al65 2.40, Al58 2.77"}, "loewdin_charges_e": {"Al65": 0.45, "Br67": -0.15, "mean of all atoms": 0.05}, "work_function_eV": 4.72, "dipole_e_Å": -0.36, "other_bonds_since_the_reactants": "Al57–Al65 and Al58–Al65 formed, and Al52–Al65 and Al56–Al65 parted"}, {"state": "the surface after the step", "is": "a minimum", "loewdin_charges_e": {"mean of all atoms": 0.05}, "work_function_eV": 4.14, "dipole_e_Å": 0.0}, {"state": "the leaving gas", "is": "a molecule of AlBr₂", "lengths_Å": {"Al65–Br67": 2.26}, "bonded_neighbours_Å": {"Al65": "Br66 2.26, Br67 2.26", "Br67": "Al65 2.26"}, "bader_charges_e": {"Al65": 1.56, "Br67": -0.78}, "loewdin_charges_e": {"Al65": 0.6, "Br67": -0.22, "mean of all atoms": 0.05}, "moments_muB": {"molecule": 1.0, "Al65": 0.75, "Br66": 0.13, "Br67": 0.13}, "homo_lumo_gap_eV": {"r²SCAN+rVV10": 2.19}}]}, "structures": {"about": "Positions in Å of the reacting groups and the atoms that hold them, with the vacuum along +z. The minima and saddles are r²SCAN+rVV10's. The slab is periodic in its plane, so two bonded atoms may be printed a cell apart.", "the path's start": "Al52 1.33 4.03 12.92; Al53 2.81 6.58 12.87; Al56 4.30 4.03 12.93; Al57 5.67 6.52 12.87; Al58 4.24 8.97 13.19; Al65 2.81 4.91 14.90; Br66 2.77 4.94 17.15; Br67 4.24 8.97 15.56", "the saddle": "Al52 1.50 4.13 13.00; Al53 2.70 6.66 12.83; Al56 4.31 3.91 12.87; Al57 5.61 6.47 12.98; Al58 4.24 9.00 13.20; Al65 3.70 5.44 14.86; Br66 3.67 5.23 17.10; Br67 4.19 9.12 15.57", "the path's end": "Al52 1.39 4.06 12.90; Al53 2.71 6.51 12.90; Al56 4.23 4.07 12.91; Al57 5.74 6.51 12.90; Al58 4.23 8.96 13.05; Al65 4.23 6.55 15.04; Br66 4.23 5.09 16.78; Br67 4.23 8.82 15.82"}, "notes_on_the_results": {"doubts": ["At the saddle none of the step's own bonds is clearly forming or breaking: each is either well beyond a bond's length or little changed by the unstable mode, in which Al65 moves most. So it's either a very loose saddle or that of another motion on the way, such as a group's turning. Values that rest on it are this path's, and a better path may lie lower."]}, "run_times": ["search for an adatom's site with the learned potential PET-MAD and D3(BJ), 2 runs (67 atoms): 203 to 877 s each on 16 vCPUs (AMD EPYC, Intel Xeon).", "r²SCAN+rVV10 relaxation, with the learned potential PET-MAD choosing the steps, 7 runs (64 to 67 atoms): 35 to 112 s each on 16 vCPUs (AMD EPYC).", "r²SCAN+rVV10 single point, with a search for lower electronic states, 10 runs (64 to 67 atoms): 79 to 177 s each on 16 vCPUs (AMD EPYC).", "r²SCAN+rVV10 relaxations of a molecule in the DFT code, from several shapes and spins (3 atoms): 226 s on 8 vCPUs (AMD EPYC).", "search for the step's paths with the learned potential PET-MAD and D3(BJ) (67 atoms): 1,873 s on 16 vCPUs (AMD EPYC).", "starts for a second search with the learned potential PET-MAD and D3(BJ) (67 atoms): 250 s on 8 vCPUs (AMD EPYC).", "searches for saddles and their ends with a learned potential, and not DFT (67 atoms): 15 s on one shared H100.", "single points on a second search's paths with the learned potential PET-MAD and D3(BJ) (67 atoms): 46 s on 4 vCPUs (AMD EPYC).", "r²SCAN+rVV10 search for saddles and their ends in the DFT code, with the learned potential PET-MAD choosing the steps (67 atoms): 462 s on 16 vCPUs (AMD EPYC).", "r²SCAN+rVV10 relaxation of a molecule in the DFT code, with the learned potential PET-MAD choosing the steps, 2 runs (3 atoms): 36 to 42 s each on 8 vCPUs (AMD EPYC).", "r²SCAN+rVV10 single point of a molecule in the DFT code, with a search for lower electronic states, 2 runs (3 atoms): 22 to 31 s each on 8 vCPUs (AMD EPYC).", "rev-vdW-DF2 single point of a molecule in the DFT code, with a search for lower electronic states (3 atoms): 23 s on 8 vCPUs (AMD EPYC).", "RPBE single point of a molecule in the DFT code, with a search for lower electronic states (3 atoms): 16 s on 8 vCPUs (AMD EPYC).", "rev-vdW-DF2 single point, with a search for lower electronic states, 2 runs (67 atoms): 60 to 81 s each on 16 vCPUs (AMD EPYC).", "RPBE single point, with a search for lower electronic states, 2 runs (67 atoms): 64 to 91 s each on 16 vCPUs (AMD EPYC).", "rev-vdW-DF2 single points on 3 structures in the DFT code, with a search for lower electronic states (67 atoms): 191 s on 16 vCPUs (AMD EPYC).", "RPBE single points on 3 structures in the DFT code, with a search for lower electronic states (67 atoms): 298 s on 16 vCPUs (AMD EPYC).", "r²SCAN+rVV10 force constants by finite differences in the DFT code, 4 runs (64 to 67 atoms): 147 to 432 s each on 16 vCPUs (AMD EPYC, Intel Xeon).", "r²SCAN+rVV10 force constants by finite differences in the DFT code (3 atoms): 86 s on 8 vCPUs (AMD EPYC)."]}